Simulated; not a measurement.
{"formula": "LaMn2C2", "space_group": "Fddd", "property": "magnetocrystalline anisotropy and orbital moments", "method": {"name": "r²SCAN with spin–orbit coupling, in the projected form, by second variation, summed by tetrahedra, without the spins' canting", "program": "dft", "known_error": "On 20 ferromagnetic metals in our tests, given their measured structures and orders, it had the measured easy direction for 16 and the anisotropy constant within a factor of two for 10, but another order can reverse its sign. r²SCAN has no unique form for spins that can tilt. On 60 random magnets with small cells, in the DFT code but with smearing, older PAW data and coarser k-meshes, the spin–orbit part in its multicollinear form, which we trust less, differed from the projected form's by a median of 21%, and had the other sign for 6."}, "notes": ["The anisotropy is for 0 K, and includes the dipolar energy. We haven't tested the orbital moments against measurements.", "The remaining notes are on the crystal's structure and ground state.", "r²SCAN can give a metal moments that are too large, or that the real one lacks, and can choose the wrong order."], "caution": "The crystal's structure or ground state is in some doubt; see the notes after the results.", "values": {"anisotropy_constant_MJ_per_m3": 0.18, "anisotropy_energy_meV_per_magnetic_atom": 0.036, "easy_axis": "b", "hard_axis": "c", "direction_is_clear_of_the_k_point_error": true, "orbital_moments_μB": {"spins along b": {"Mn": 0.005}, "spins along a": {"Mn": 0.0}}}, "structure": {"origin_choice": 2, "cell": {"a": 6.286, "b": 8.865, "c": 9.366}, "sites": [["La", "8a", 0.125, 0.125, 0.125], ["Mn", "16g", 0.125, 0.125, 0.4916], ["C", "16f", 0.125, 0.4414, 0.125]], "relaxed_in": "r²SCAN", "starting_structure": "a calculated one from the Alexandria database"}, "ground_state": {"method": "r²SCAN", "program": "dft", "energy_above_hull_meV_per_atom": 93, "magnetic_order": "antiferromagnetic"}, "notes_on_the_results": {"notes": ["In the calculated order, spins are opposed in all of the Mn–Mn pairs at 2.50 Å and in all at 2.72 Å. The real crystal's pattern can be another.", "Spin–orbit coupling is added to the collinear state by second variation. In r²SCAN the spin moments within atomic spheres are Mn ±2.26 μB.", "The easiest direction is b. Spins along a cost 0.0360 meV per magnetic atom more, and along c, the hardest, 0.1747. The barrier between the first two is K = 0.177 MJ/m³, to within about 0.051 from the k-points and how they are summed.", "In meV per magnetic atom, the energy along a less that along b is made of +0.058 from spin–orbit coupling in second variation with smearing, −0.021 from removing the smearing and −0.001 from the dipolar fields between the atoms (without a sample's shape). Half the change in each element's spin–orbit energy is La +0.035, Mn +0.025, C −0.001. That splits what two elements cause together equally between them, and would add up to the first part if second order were exact.", "Orbital moments are means over a site's atoms, projected on orthogonalised (Löwdin) atomic orbitals, in second variation, and positive where parallel to the atom's spin.", "The dipolar part is summed over the spin density of the run without spin–orbit coupling. It leaves out each atom's field on itself, taking an atom to be all the points that lie nearest to it. With touching spheres as the atoms, it would be −0.0009 meV per magnetic atom, in place of −0.0010.", "In its projected form, r²SCAN sees the spin density only along the direction that is being tested, so a tilt of the spins away from that direction has no exchange field. Symmetry lets the spins cant when they lie along some of these directions. The projected form leaves out the energy of that canting, which can exceed the whole anisotropy, and reverse its sign.", "The finest k-mesh has 9,261 points. The directions' energies are summed on it by tetrahedra, which have no smearing but converge more slowly with the k-mesh. The density, the spin and orbital moments and the elements' shares have a Gaussian smearing of 0.1 eV. The PAW data and the cutoff, of 528 eV, are the defaults of the DFT code.", "The remaining notes are on the crystal's structure and ground state.", "Another structure of this formula, one from OQMD in space group I4/mmm, lies 30 meV per atom below the crystal."]}, "run_times": {"this_property": ["r²SCAN single point (10 atoms, 7×7×7 k-mesh, spin-polarised): 36 s on 4 vCPUs (Intel Xeon).", "NumPy and SciPy, dipolar sum over the spin density: 4 s on 4 vCPUs (Intel Xeon).", "r²SCAN single point with force-theorem magnetic anisotropy, continued from the converged state, 2 runs (10 atoms, 7×7×7 k-mesh, spin-polarised): 6.0 min (14×14×14 k-mesh for the non-self-consistent bands) and 16 min (21×21×21 k-mesh for the non-self-consistent bands) on 4 vCPUs (Intel Xeon).", "Together these used 92 vCPU-minutes."]}}